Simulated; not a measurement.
{"formula": "Na3NpSb3Se8", "space_group": "R-3m", "property": "Bader charges", "method": {"name": "r²SCAN+rVV10, with Bader's analysis of the density", "program": "our DFT code", "known_error": "In our tests on over 100 crystals, our DFT code's and VASP's mean charges of an element differed by 0.01 e in the median, and by about 0.3 e at most, in perchlorates, where our DFT code's match a calculation with all the electrons."}, "notes": ["A Bader charge is not an oxidation state: in a salt it's usually smaller, and in an alloy it also counts how the atoms share the space.", "Our own script averages the atoms' charges, and gives any maximum of the density on a bond between two like atoms of a non-metal or metalloid to those atoms.", "The values leave out spin–orbit coupling.", "The remaining notes are on the crystal's structure and ground state.", "A partly filled 5f shell has several states in r²SCAN, and a calculation can end in one that is up to 0.1 eV per atom above the lowest, with another gap and another ranking of the magnetic orders.", "The ground state's moments on neptunium are the spins alone, without the orbital moments that spin–orbit coupling brings. The real moments on neptunium, and their order, may be quite different, or they may vanish.", "r²SCAN puts the filled 5f levels of neptunium too high and the empty ones too low, so the real gap may be much wider than r²SCAN's.", "The ground state leaves out spin–orbit coupling, which may narrow its gap.", "r²SCAN+rVV10 can choose the wrong magnetic order, or give one to a crystal that really has none."], "structure": {"cell": {"a": 8.235, "c": 20.756}, "sites": [["Na", "9d", 0.5, 0, 0.5], ["Np", "3a", 0, 0, 0], ["Sb", "9e", 0.5, 0, 0], ["Se", "6c", 0, 0, 0.2542], ["Se", "18h", 0.1643, 0.8357, 0.0765]], "relaxed_in": "r²SCAN+rVV10", "starting_structure": "a calculated one from the Alexandria database"}, "values": {"mean_charges_e": {"Na": 0.85, "Np": 1.87, "Sb": 1.09, "Se": -0.96}, "mean_basin_volumes_Å3": {"Na": 9.7, "Np": 20.2, "Sb": 22.0, "Se": 36.1}}, "ground_state": {"method": "r²SCAN+rVV10", "program": "our DFT code", "energy_above_hull_meV_per_atom": 36, "magnetic_order": "antiferromagnetic"}, "run_times": {"this_property": ["Our DFT code, r²SCAN+rVV10 single point with Bader charges (30 atoms, 64 k-points, spin-polarised): 11 min on 16 vCPUs (Intel Xeon)."]}}